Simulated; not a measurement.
{"formula": "Cu3Au2Zn6", "space_group": "Imm2", "property": "plasma frequency and Fermi velocity", "method": {"name": "r²SCAN", "program": "The DFT code and BoltzTraP2 26.3.1", "known_error": "In our tests on 28 metals, its plasma frequencies missed the measured ones by 13% in the median and were mostly too high, most of all in the magnets Fe and FeSn, at 1.7 and 2.6 times the measured."}, "notes": ["BoltzTraP2 interpolated the bands from 976 irreducible k-points. The sums over the Fermi surface are at 300 K, without spin–orbit coupling. The plasma frequency is Drude's, unscreened. All electrons are taken to have one mean free path λ, which isn't calculated. Correlations that make electrons heavier are left out."], "values": {"plasma_frequency_eV": 6.36, "rms_fermi_velocity_1e5_m_per_s": 9.73, "resistivity_times_mean_free_path_1e-16_ohm_m2": 12.2, "lowest_plasma_frequency_eV": 5.67, "highest_plasma_frequency_eV": 7.2, "resistivity_times_mean_free_path_along_best_axis_1e-16_ohm_m2": 9.85, "resistivity_times_mean_free_path_along_worst_axis_1e-16_ohm_m2": 15.6}, "structure": {"cell": {"a": 4.117, "b": 10.533, "c": 7.242}, "sites": [["Cu", "2a", 0, 0, 0], ["Cu", "4d", 0, 0.1181, 0.314], ["Au", "4d", 0, 0.3668, 0.3522], ["Zn", "2a", 0, 0, 0.6394], ["Zn", "2b", 0, 0.5, 0.6943], ["Zn", "4d", 0, 0.2494, 0.6718], ["Zn", "4d", 0, 0.3393, 0.9956]], "relaxed_in": "r²SCAN", "starting_structure": "a calculated one from the Alexandria database"}, "ground_state": {"method": "r²SCAN", "program": "dft", "energy_above_hull_meV_per_atom": 65, "magnetic_order": "none"}, "notes_on_the_results": {"notes": ["The plasma frequency is 7.20 eV along a, 6.11 along b and 5.67 along c, with a root mean square of 6.36. On their own k-mesh, these sums have 0.23 states per eV and atom at the Fermi level.", "The resistivity times λ is 9.85 × 10⁻¹⁶ Ω m² along a, 12.6 along b and 15.6 along c, with a harmonic mean of 12.2.", "The remaining notes are on the crystal's structure and ground state.", "The crystal's relaxation began in space group C2 with 11 atoms in the primitive cell, and ended within 0.03 Å of the higher symmetry of space group Imm2."]}, "run_times": {"this_property": ["r²SCAN single point with band energies, 5 runs (11 atoms, 288 k-points): from 19 s (bands at 139 k-points) to 56 s (bands at 391 k-points) on 16 vCPUs, summing to 3.1 min.", "BoltzTraP2, band interpolation and Boltzmann transport, 3 runs (11 atoms, 6 bands): from 10 s (139 irreducible k-points) to 14 s (976 irreducible k-points) on 4 vCPUs (AMD EPYC), summing to 35 s.", "Together these used 52 vCPU-minutes."]}}